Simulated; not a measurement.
{"formula": "Sr4FeOsO8", "space_group": "Cmmm", "property": "electric field gradients and quadrupole couplings", "method": {"name": "r²SCAN+U (U = 2.5 eV on Fe)", "program": "dft", "known_error": "These runs use the DFT code's usual PAW data, as the ground state did."}, "notes": ["The gradients are for atoms at rest. Vzz is the tensor's principal value of largest size. A coupling is the size of eQVzz/h, for the isotope's tabulated quadrupole moment Q (Stone, IAEA, INDC(NDS)-0833, 2021). A site's number counts its element's sites in the structure's order.", "Spin–orbit coupling is left out, which can move the gradients at and beside Os. In our tests it moved some heavy elements' by next to nothing, and Bi's in Bi₂Se₃ by over half.", "We haven't compared a gradient at Os with measurement, so the known error doesn't cover it.", "The gradient at Os depends on how its open d shell is filled, which spin–orbit coupling, left out here, can change. In our tests on four salts of Fe with nearly degenerate d orbitals, the splittings were mostly 1.6 to 3 times too large.", "The remaining notes are on the crystal's structure and ground state.", "With spin–orbit coupling a gap in r²SCAN+U is usually too narrow, so it needn't be nearer the real one than the gap without.", "The magnetic orders were compared without spin–orbit coupling, which is strong on Os, and can change which is lowest.", "r²SCAN+U can choose the wrong magnetic order, or give one to a crystal that really has none."], "caution": "Some of these results are doubtful; see the notes after them.", "structure": {"cell": {"a": 5.553, "b": 12.575, "c": 5.554}, "sites": [["Sr", "4i", 0, 0.354, 0], ["Sr", "4j", 0, 0.1443, 0.5], ["Fe", "2a", 0, 0, 0], ["Os", "2c", 0.5, 0, 0.5], ["O", "4i", 0, 0.1615, 0], ["O", "4j", 0, 0.3411, 0.5], ["O", "8o", 0.2526, 0, 0.2549]], "relaxed_in": "r²SCAN+U (U = 2.5 eV on Fe)", "starting_structure": "a guess, made by putting other elements into another crystal's structure, and relaxing or resizing it with learned potentials"}, "values": {"sites": {"Sr1": {"Vzz_1e21_V_per_m2": -5.26, "asymmetry": 0.58, "isotope": "87Sr", "quadrupole_coupling_size_MHz": 38.8, "highest_NQR_line_MHz": 6.29}, "Sr2": {"Vzz_1e21_V_per_m2": -3.03, "asymmetry": 1.0, "isotope": "87Sr", "quadrupole_coupling_size_MHz": 22.3, "highest_NQR_line_MHz": 3.4}, "Fe": {"Vzz_1e21_V_per_m2": -4.84, "asymmetry": 0.04}, "Os": {"Vzz_1e21_V_per_m2": 6.29, "asymmetry": 0.12, "Vzz_axis": "along b (towards a neighbouring O)", "isotope": "189Os", "quadrupole_coupling_size_MHz": 131, "highest_NQR_line_MHz": 65.6}, "O1": {"Vzz_1e21_V_per_m2": 1.02, "asymmetry": 0.37, "isotope": "17O", "quadrupole_coupling_size_MHz": 0.632, "highest_NQR_line_MHz": 0.185}, "O2": {"Vzz_1e21_V_per_m2": 5.63, "asymmetry": 0.05, "isotope": "17O", "quadrupole_coupling_size_MHz": 3.49, "highest_NQR_line_MHz": 1.05}, "O3": {"Vzz_1e21_V_per_m2": 7.32, "asymmetry": 0.07, "isotope": "17O", "quadrupole_coupling_size_MHz": 4.53, "highest_NQR_line_MHz": 1.36}}}, "ground_state": {"method": "r²SCAN+U", "program": "dft", "energy_above_hull_meV_per_atom": 0, "magnetic_order": "antiferromagnetic"}, "notes_on_the_results": {"notes": ["By Löwdin's projections in the DFT code, Os's d orbitals hold 5.75 electrons, and dxy + dx²−y² − (dxz + dyz)/2 − dz² is −0.03, with z along the axis of Vzz. These counts move charge from anions to cations, so they compare only between sites with like neighbours, and to about 0.03 electron. A positive imbalance makes Vzz more positive, but uneven p orbitals, which aren't counted, often outweigh it.", "The gradients are those of the magnetic state, whose order, uneven filling of the orbitals or slight distortion can give a site a gradient or an asymmetry that the structure's symmetry forbids. Where it makes a site's atoms differ, the largest is given. Vzz runs from +6.69 to +7.32 at O3. An NQR line leaves out the hyperfine field of that order, which would split it.", "Where the asymmetry is near 1, Vzz's sign and axis say little.", "The remaining notes are on the crystal's structure and ground state.", "In its magnetic order, a distortion shifts atoms by up to 0.03 Å, which is averaged out in the structure that is given.", "The crystal has moments on Os, which has no U, and in our tests on such compounds the gap in r²SCAN+U was typically a third of HSE06's."]}, "run_times": {"this_property": ["r²SCAN+U single point with electric field gradients (28 atoms, 120 k-points, spin-polarised): 44 s on 16 vCPUs (Intel Xeon).", "r²SCAN+U single point (28 atoms, 120 k-points, spin-polarised): 1.9 min on 16 vCPUs (Intel Xeon).", "Together these used 43 vCPU-minutes."]}}